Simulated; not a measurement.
{"formula": "SrPtSn", "space_group": "Pnma", "property": "relaxed structure and formation energy", "method": {"name": "r²SCAN", "program": "our DFT code", "known_error": "On alloys and other crystals with few anions or none in our tests, it missed measured formation enthalpies by 0.05 eV per atom and volumes by 1.5% on average."}, "notes": ["A learned potential took the relaxation's first steps, and DFT finished it. No distortion of lower symmetry was looked for, except any that an order of spins or orbitals brings, so the crystal may be unstable against one.", "The values with spin–orbit coupling rest on a further run, with no atom moved. All the others leave it out. In our tests on six compounds, our DFT code and VASP differed by 0.01 eV per atom on average in the coupling's effect on the formation energy.", "The hull is built from a list of measured and predicted phases of these elements, in the same method. Most of those were relaxed by a learned potential and then loosely by DFT, which in a few left the potential's cell as it was.", "In our tests the cohesive energies of 22 transition metals missed by 0.4 eV per atom on average, and a compound carries its elements' errors in proportion.", "The states at the Fermi level are averaged over about 0.1 eV.", "r²SCAN puts grey tin, the reference for Sn, about 0.1 eV per atom too far below white tin, the metal (against the real difference in Mehl et al., arXiv:2010.07168). So a metal's formation energy can be about 0.1 eV too high for each Sn atom, as our fit to measured intermetallics also finds, with a wide scatter. That changes its energy above the hull only where elemental Sn is a competing phase."], "caution": "Some of these results are doubtful; see the notes after them.", "values": {"formation_energy_eV_per_atom": -0.935, "energy_above_hull_meV_per_atom": 0, "cohesive_energy_eV_per_atom": 4.51, "band_gap_eV": 0.0, "states_at_fermi_level_per_eV_per_atom": 0.39, "unenhanced_sommerfeld_coefficient_mJ_per_K2_per_mol_of_atoms": 0.92, "density_g_per_cm3": 9.11, "volume_Å3_per_atom": 24.39, "magnetic_order": "none", "formation_energy_with_spin_orbit_eV_per_atom": -0.91, "band_gap_with_spin_orbit_eV": 0.0, "states_at_fermi_level_with_spin_orbit_per_eV_per_atom": 0.41, "dimensions_of_bonding": 3, "is_polar": false, "nearest_neighbours_Å": {"Pt–Sn": 2.76, "Sr–Pt": 3.16}, "neighbours": {"Sr": "6 Pt at 3.16 to 3.80 Å, 6 Sn at 3.34 to 3.51 Å and 2 Sr at 3.78 Å", "Pt": "4 Sn (1 at 2.76 and 3 at 2.80 Å) and 5 Sr (1 at 3.16, 2 at 3.23 and 2 at 3.47 Å)", "Sn": "4 Pt (1 at 2.76 and 3 at 2.80 Å) and 6 Sr at 3.34 to 3.51 Å"}, "shortest_distances_of_other_pairs_Å": {"Sn–Sn": 3.65}, "lowest_mixture_of_other_formulas": [{"formula": "Sr3Pt2Sn2", "space_group": "Pbcm", "share_of_atoms": 0.507, "formation_energy_eV_per_atom": -0.925, "structure_is_from": "Alexandria"}, {"formula": "Sr6Pt11Sn12", "space_group": "Ibam", "share_of_atoms": 0.42, "formation_energy_eV_per_atom": -0.857, "structure_is_from": "the Materials Project"}, {"formula": "Sr2Pt2Sn", "space_group": "C2/c", "share_of_atoms": 0.072, "formation_energy_eV_per_atom": -0.956, "structure_is_from": "OQMD"}], "energy_above_that_mixture_meV_per_atom": -36}, "measured": ["Measured at an unlisted temperature: a = 7.642 Å, b = 4.707 Å and c = 7.996 Å (Hoffmann et al., Solid State Sciences 4, 481, 2002; COD 1535520). The relaxed volume is 1.8% larger. In the measured cell, the relaxed fractional coordinates put every atom within 0.02 Å of its measured place.", "Measured: volume 23.97 Å³/atom (diffraction)."], "structure": {"cell": {"a": 7.699, "b": 4.739, "c": 8.023}, "sites": [["Sr", "4c", 0.0201, 0.25, 0.1826], ["Pt", "4c", 0.2999, 0.25, 0.8939], ["Sn", "4c", 0.1626, 0.25, 0.5755]], "relaxed_in": "r²SCAN", "before_relaxation": {"source": "a measured one from the Crystallography Open Database", "space_group": "Pnma", "cell": {"a": 7.642, "b": 4.707, "c": 7.996}, "sites": [["Sr", "4c", 0.0183, 0.25, 0.1823], ["Pt", "4c", 0.2983, 0.25, 0.8939], ["Sn", "4c", 0.1623, 0.25, 0.5748]]}}, "notes_on_the_results": {"notes": ["The formation energy is relative to fcc Sr (ferromagnetic in r²SCAN, unlike the real metal; the moments lower it by about 8 meV per atom), fcc Pt and grey Sn.", "Learned potentials relaxed some other structures of this formula and put them higher, and DFT didn't calculate them, so one may still be lower. The nearest is in space group P2_13, and is estimated to lie about 55 meV per atom higher.", "The relaxed crystal is itself among the listed phases, one from the Materials Project, and the Materials Project or the COD lists a sample in its space group.", "No lower state came from starting with parallel spins."]}, "run_times": {"relaxation_and_ground_state": ["Our DFT code, r²SCAN single point, 4 runs (12 atoms): from 19 s (128 k-points, light settings) to 97 s (128 k-points, spin-polarised, light settings) on 4 vCPUs (Intel Xeon), summing to 3.2 min.", "Our DFT code, r²SCAN single point (12 atoms, 320 k-points): 13 s on 16 vCPUs (Intel Xeon).", "Our DFT code, r²SCAN relaxation (12 atoms, 128 k-points, 7 steps): 38 s on 16 vCPUs (AMD EPYC).", "Our DFT code, r²SCAN single point with band energies (12 atoms, 160 k-points, bands at 160 k-points): 18 s on 16 vCPUs (AMD EPYC).", "Our DFT code, r²SCAN single point with density of states (12 atoms, 72 k-points, 576-point k-mesh for the density of states): 16 s on 16 vCPUs (Intel Xeon).", "Our DFT code, r²SCAN+SOC single point with density of states (12 atoms, 72 k-points, 576-point k-mesh for the density of states): 2.4 min on 16 vCPUs (AMD EPYC).", "Together these used 73 vCPU-minutes."]}}